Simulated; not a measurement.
{"formula": "K3CuGe4", "space_group": "Pmmn", "property": "effective masses", "method": {"name": "r²SCAN without spin–orbit coupling or phonons, as the bare bands' conductivity masses, averaged over each edge's carriers at 300 K", "program": "The DFT code and BoltzTraP2 26.3.1", "known_error": "In our tests against HSE06 with spin–orbit coupling, r²SCAN's mean masses were 8% off for the electrons of 12 semiconductors and 13% off for the holes of nine, which were mostly too light."}, "notes": ["A carrier's mass is the harmonic mean over directions.", "The distance to the next band is the least at one k-point, among the states within 0.1 eV of the edge.", "Spin–orbit coupling splits a degenerate valence top, and can make the holes' density-of-states mass lighter.", "Values are capped at 50 mₑ. A heavier mass is only rough, and the interpolation's noise can make it far too light.", "Coordinates of k are in the reciprocal axes of the conventional cell.", "The remaining notes are on the crystal's structure and ground state.", "In an intermetallic compound, boride, carbide or silicide of a transition metal, the gap in r²SCAN can be too wide as well as too narrow."], "values": {"electron_mass_mₑ": 0.49, "electron_masses_by_direction_mₑ": {"along c": 0.3, "along a": 0.61, "along b": 0.89}, "electron_density_of_states_mass_mₑ": 0.84, "effective_density_of_conduction_states_at_300_K_per_cm3": 1.9e+19, "conduction_bottom_at": "zone-boundary point k = (0.5, 0.5, 0)", "distance_to_the_next_conduction_band_eV": 0.0, "hole_mass_mₑ": 0.52, "hole_masses_by_direction_mₑ": {"along c": 0.2, "along a": 1.5, "along b": "over 50"}, "hole_density_of_states_mass_mₑ": 2.5, "effective_density_of_valence_states_at_300_K_per_cm3": 1e+20, "valence_top_at": "zone-boundary point k = (0.5, 0.5, 0.5)", "distance_to_the_next_valence_band_eV": 0.0}, "structure": {"origin_choice": 2, "cell": {"a": 6.665, "b": 11.987, "c": 5.841}, "sites": [["K", "2a", 0.25, 0.25, 0.0628], ["K", "4e", 0.25, 0.0131, 0.6627], ["Cu", "2b", 0.25, 0.75, 0.8094], ["Ge", "4e", 0.25, 0.6388, 0.1619], ["Ge", "4f", 0.5503, 0.25, 0.5452]], "relaxed_in": "r²SCAN", "starting_structure": "a calculated one from the Alexandria database"}, "ground_state": {"method": "r²SCAN", "program": "dft", "energy_above_hull_meV_per_atom": 0, "magnetic_order": "none"}, "notes_on_the_results": {"notes": ["Two bands meet at the conduction bottom, to within 5 meV.", "Holes, whose edge lies at the zone-boundary point k = (0.5, 0.5, 0.5): 0.20 mₑ along c, 1.49 along a and 120 along b, with a harmonic mean of 0.52. Their density-of-states mass, with all bands and valleys, is 2.52 mₑ. Two bands meet at the edge, to within 5 meV."]}, "run_times": {"this_property": ["r²SCAN single point with band energies, 6 runs (16 atoms, 24 k-points): from 8 s (bands at 30 k-points) to 36 s (bands at 320 k-points) on 16 vCPUs, summing to 2.3 min.", "r²SCAN single point with band energies (16 atoms, 24 k-points, bands at 1 k-point): 15 s on 4 vCPUs (Intel Xeon).", "BoltzTraP2, band interpolation and Boltzmann transport (16 atoms, 10 bands, 666 irreducible k-points): 19 s on 4 vCPUs (AMD EPYC).", "Together these used 39 vCPU-minutes."]}}